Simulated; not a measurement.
{"formula": "LiVFeSi", "space_group": "F-43m", "property": "refractive index and optical absorption", "method": {"name": "r²SCAN by independent particles, moved to HSE06's gap, without excitons, local fields, phonons or spin–orbit coupling", "program": "dft", "known_error": "In our tests on 54 crystals with direct gaps over 1.2 eV, it missed the refractive index measured below the gap by 3% on average, while Abbe numbers were about a quarter too high, and absorption near the edge was often only half the measured."}, "notes": ["The onsets share the error of HSE06's gap. In our tests on eight compounds of Cr, Fe, Co or Ni without moments, HSE06's gap was always wider than the measured one, by 0.5 to 2.3 eV, about as much as it lay above plain r²SCAN's.", "The remaining notes are on the crystal's structure and ground state.", "r²SCAN puts the magnetic metals Cr, Fe and Co too low in energy beside many of their compounds, so one that has been made can seem unstable, most of all where that element is among its competing phases.", "In an intermetallic compound, boride, carbide or silicide of a transition metal, the gap in r²SCAN can be too wide as well as too narrow."], "caution": "Some of these results are doubtful; see the notes after them.", "values": {"refractive_index_at_long_wavelengths": 4.89, "electronic_permittivity": 23.9, "refractive_index_at_589_nm": 7.27, "abbe_number": null, "onset_of_direct_absorption_at_1_per_μm_eV": 1.77, "onset_above_band_gap_eV": 0.59, "onset_of_direct_absorption_at_10_per_μm_eV": 1.88, "direct_absorption_at_589_nm_per_μm": 100, "efficiency_of_an_ideal_solar_cell_0.5_μm_thick_by_direct_absorption_percent": 16.3}, "structure": {"cell": {"a": 5.582}, "sites": [["Li", "4a", 0, 0, 0], ["V", "4c", 0.25, 0.25, 0.25], ["Fe", "4b", 0.5, 0.5, 0.5], ["Si", "4d", 0.75, 0.75, 0.75]], "relaxed_in": "r²SCAN", "starting_structure": "a calculated one from the Open Quantum Materials Database"}, "ground_state": {"method": "r²SCAN", "program": "dft", "energy_above_hull_meV_per_atom": 47, "magnetic_order": "none"}, "notes_on_the_results": {"notes": ["Every transition is moved up by 0.55 eV, which makes the least direct gap 1.76 eV, as in HSE06. The band gap in HSE06 is 1.18 eV, and without phonons nothing is absorbed between the two.", "The transition across r²SCAN's least direct gap, at X, is weak: its Kane energy 2|p|²/m is 0.70 eV, as a mean over polarisations. The first transition at that point whose mean Kane energy is 1 eV or more lies 1.52 eV higher.", "Up to 9 eV, the mean ε₂, smoothed by 0.1 eV, has peaks of 62 at 2.1 eV and 10 at 6.4 eV.", "Light of 589 nm lies above the direct gap, so the index there is the real part of a complex one, which we haven't tested and which can change fast with the wavelength. The index doesn't rise from 656 nm to 486, where it is 8.70 and 3.98, so it has no Abbe number.", "Sunlight (AM1.5G) offers 41.0 mA/cm² above the band gap of 1.18 eV, of which a film 500 nm thick on a mirror, with no reflection at its front, absorbs 20.5 by direct transitions. With only the radiative loss of a perfect absorber with that gap, a film's efficiency would be 16.3%. With so indirect a gap a real film also absorbs with a phonon's help, as silicon does, and could be far more efficient."]}, "run_times": {"this_property": ["HSE06 single point with band energies (4 atoms, 7×7×7 k-mesh, bands at 7 k-points): 11 s on 16 vCPUs (Intel Xeon).", "r²SCAN single point with independent-particle optics (4 atoms, 9×9×9 k-mesh, 40 bands, k·p interpolation between the k-points): 17 s on 4 vCPUs (Intel Xeon).", "r²SCAN single point with independent-particle optics (4 atoms, 9×9×9 k-mesh, 1 k-point for the optics, 16 empty bands): 6 s on 4 vCPUs (Intel Xeon).", "Together these used 4.5 vCPU-minutes."]}}